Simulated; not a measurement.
{"title": "Selective deposition: binding and first reactions of RuO₄ [ruthenium tetroxide] on hydroxylated monoclinic HfO₂(-111), with 2.3 terminal OH and 2.3 bridging OH per nm²", "notation": "A star marks what is bound to the surface.", "series": [{"series": "Selective deposition: RuO₄ [ruthenium tetroxide] on each surface", "what_changes": "the surface"}, {"series": "Selective deposition: each precursor on hydroxylated monoclinic HfO₂(-111), with 2.3 terminal OH and 2.3 bridging OH per nm²", "what_changes": "the precursor"}], "method": {"slab": "The slab was cut from the bulk crystal, with 3 trilayers, of which the lowest is held. Water was split on it, at places that were sought with the learned potential PET-MAD and ranked in r²SCAN+rVV10. Its back has the same ending, which is held too. For this record DFT relaxed all but the 45 held atoms of the slab's 126 (Hf₃₆H₁₂O₇₈), in a periodic cell of 11.87 by 12.09 Å at 114° (1.31 nm²) that is 27.5 Å high.", "dft": "Plane-wave PAW DFT, with a cutoff of 540 eV (around which the plane waves fade out), the Γ point alone, Gaussian smearing of 0.01 eV and a dipole correction. Each gas is one molecule in a box, at the same cutoff. Structures were converged on r²SCAN+rVV10's own forces, to 0.03 eV/Å unless a doubt says otherwise, by our optimiser, in which a learned potential only chooses the next point. Each energy is then a single point with a search for lower electronic states, magnetic ones included. The values in HSE06-D3(BJ), optB88-vdW, rev-vdW-DF2 and ωB97M-V are such single points on r²SCAN+rVV10's structures, and not those methods' own minima or saddles.", "search_for_poses": "Poses of the whole molecule were proposed by the learned potential PET-MAD-S 1.6.0 and another learned potential, from 208 starts and by brief heating. DFT relaxed 6 of the lowest. The bound state is the lowest that stayed whole, of those and of the reactions' own starts, and a lower one may exist.", "search_for_reactions": "The sorts of reaction were chosen by rule, from the molecule's groups and the face's sites. Each was searched with the potential PET-MAD (PET-MAD-S 1.6, learned from r²SCAN without spin), with D3(BJ) added, from many docked starts at a few sites of each kind and from the lowest poses, by climbing from half-made bonds and by driving them. A second search with a learned potential proposed further paths. DFT followed the likeliest paths of the likeliest sorts, going by their tops and by how firmly their products are held. A product is its own path's, and a lower one may lie at another site. A saddle has a negative curvature in DFT, and was followed down on both sides. No barrier was searched for between the gas, the bound state and a path's own start. A lower path, or another reaction altogether, may exist.", "warnings": "The optimiser's points go through the program's interface for dynamics, which can warn of a trajectory's energy whenever the search jumps to an unrelated structure. A real change of electronic state at a given structure shows against its single point, and is then listed as a doubt.", "states": "All of these are r²SCAN+rVV10's, unless a key names another method. An atom's number is its place in the cell, and a bonded neighbour is any atom within about 1.3 times the sum of the covalent radii, which at a saddle can be a mere contact. Energies count from the surface before the step, with any arriving gas far away. An imaginary wavenumber is from DFT's curvature along a direction that the optimiser's model gave, so its size is a lower limit. Atoms' moments are Hirshfeld's. A slab's gap and edges are those of the whole thin slab at its k-points, surface states and underside included, so they aren't the material's own. Where a molecule has no bound empty level, its LUMO is a state of its box. The dipole is the whole cell's, and is positive where its positive end is on top. Lists of vibrations hold the other atoms still, and so can give a smaller imaginary one. Positions are those of the molecule and the atoms that hold it, with the vacuum along +z."}, "known_errors": ["This method's transition states missed our check against measurements: r²SCAN+rVV10 put 18 of 19, mostly of small molecules on silicon and metals, lower against the gas than experiments do, and was off by 0.38 eV on average (76% of their mean size, or 3.7 decades in a rate at 250 °C), and rev-vdW-DF2 by 0.30 eV (59%). A second check judged r²SCAN+rVV10's mean errors by pass marks that we fixed beforehand. Its measurements are mostly of small molecules, and its desorptions mostly of weakly bound ones, near 200 K. The 55 free-energy barriers to desorption from metals were 22% off, mostly too high, which passes, but is no better than guessing one value for all (rev-vdW-DF2 was 30% off, mostly too low, and misses). Without Au and Ag r²SCAN+rVV10's error is 32%, which would miss. The 31 on bare oxides and graphite were 18% off, which passes (rev-vdW-DF2 was 29% off, and misses). The 20 prefactors of desorption were 1.5 decades off, mostly too high, which only just passes, but is no better than guessing one value for all. The 16 free-energy barriers to a first reaction on metals were 26% off, mostly too low, which misses (rev-vdW-DF2 was 26% off, mostly too low, and misses). The 14 free-energy barriers to a layer's decomposition on metals were 51% off, mostly too high, which misses, and is no better than guessing one value for all (rev-vdW-DF2 was 50% off, and misses). The worst was four times too high, in a perfect layer that left its fragments no free site, and 3 more layers gave no value. The 10 chances that a precursor reacts at a collision were 4.2 decades off, too high in 8, which misses, and is no better than guessing one value for all (rev-vdW-DF2 was 4.0 decades off, too high in 8, and misses). About half of those references are our estimates from the dose that saturates a face, whereas the calculation is for its best site. The 12 chances that H₂ or CH₄ reacts at a collision with a metal were 1.6 decades off, too high in 12, which passes (rev-vdW-DF2 was 1.0 decades off, too high in 10, and passes). The 43 full layers' densities were 27% off, which misses. On metals the outcome was right for 42 of 43 molecules that react on heating, and 18 of 27 that leave whole, which misses. Another 5 of its slowest cases hadn't ended. No rate was checked for a precursor of Mo, Ru or Hf, on a native oxide, or for any precursor on a layer.", "In r²SCAN+rVV10, 39 bound states moved by 0.02 eV on average (1% of the binding), and by 0.2 eV at most. The tops of 34 fastest reactions moved by 0.11 eV (11% of the barrier): four were lower by 0.1 to 0.5 eV, and three were higher, the worst by 0.8 and 1.2 eV. Once a slower reaction's top fell by 0.5 eV, which made it the fastest. Both searches share their potentials and their rules for sites, so they can miss the same path.", "Outside the rates, energies are electronic ones, extrapolated to no smearing, with no zero-point, thermal or entropy terms and no spin–orbit coupling. They hold for this slab and coverage, and the slab's size wasn't varied for this case.", "The face is one ideal slab, without steps, defects or impurities other than any that its description names, and it carries one such molecule in each cell.", "These are calculated steps on ideal slabs, and no forecast of whether or where a film grows, even where the methods agree. A rule that we built on such steps called 22 of 50 published cases of selective deposition rightly (44%), where always saying “no selectivity” gets 25."], "binding": {"value": {"quantity": "adsorption energy, which is negative where it binds. With its sign turned it's the barrier to desorption, if none lies in the way of adsorption", "eV": {"r²SCAN+rVV10": -1.52, "HSE06-D3(BJ)": -1.19, "optB88-vdW": -1.23, "rev-vdW-DF2": -1.07, "ωB97M-V": -1.13}, "agreement": "The slab's 5 methods with dispersion agree on the sign, and span 0.45 eV, or 30% of r²SCAN+rVV10's value."}, "relaxed_poses_above_the_lowest_in_r²SCAN+rVV10_eV": "0.00, 0.00, 0.28, 0.28, 0.41, 0.45. These are the relaxations' own energies, before any search for a lower magnetic state.", "held_by": "2 bonds between its O and the face's Hf and 2 bonds between its Ru and the face's O", "shortest_distances_Å": {"its O to the face's Hf": 2.14, "its Ru to the face's O": 2.14}, "its_most_stretched_bond": "Ru–O, by 7%", "states": {"the surface alone": {"bonded_neighbours_Å": {"Hf100": "O79 1.98, O103 2.10, O112 2.12, O94 2.13, O109 2.16, O88 2.24", "Hf107": "O83 1.99, O96 2.05, O116 2.12, O85 2.13, O109 2.16, O114 2.23"}, "bader_charges_e": {"Hf100": 2.69, "Hf107": 2.72}, "gap_eV": {"r²SCAN+rVV10": 4.86, "HSE06-D3(BJ)": 5.98}, "band_edges_from_the_vacuum_eV": {"r²SCAN+rVV10": {"highest_filled": -7.01, "lowest_empty": -2.15}, "HSE06-D3(BJ)": {"highest_filled": -7.74, "lowest_empty": -1.76}}, "dipole_e_Å": 0.01}, "the free molecule": {"bonded_neighbours_Å": {"Ru127": "O131 1.68, O128 1.68, O130 1.68, O129 1.68", "O128": "Ru127 1.68", "O129": "Ru127 1.68"}, "bader_charges_e": {"Ru127": 2.42, "O128": -0.61, "O129": -0.61}, "homo_lumo_gap_eV": {"r²SCAN+rVV10": 3.5, "HSE06-D3(BJ)": 4.49}}, "the bound molecule": {"bonded_neighbours_Å": {"Hf100": "O79 2.05, O94 2.08, O103 2.12, O112 2.12, O129 2.21, O109 2.22, O88 2.25", "Hf107": "O96 2.02, O83 2.09, O128 2.14, O85 2.14, O116 2.15, O114 2.19, O109 2.24", "Ru127": "O130 1.68, O131 1.69, O129 1.77, O128 1.81, O109 2.14, O121 2.30", "O128": "Ru127 1.81, Hf107 2.14", "O129": "Ru127 1.77, Hf100 2.21"}, "bader_charges_e": {"Hf100": 2.73, "Hf107": 2.74, "Ru127": 2.46, "O128": -0.87, "O129": -0.82, "sum over the atoms from the gas": -0.32}, "gap_eV": {"r²SCAN+rVV10": 1.47, "HSE06-D3(BJ)": 2.37}, "dipole_e_Å": -0.14}}, "vibrations": {"method": "r²SCAN+rVV10, harmonic, with imaginary wavenumbers written as negative", "moving_atoms": "HO6Ru", "zero_point_energy_less_the_reactants_eV": 0.05, "wavenumbers_per_cm": [3833, 949, 948, 780, 751, 726, 601, 537, 514, 455, 439, 428, 419, 377, 356, 321, 310, 260, 211, 199, 132, 116, 98, 80]}, "positions_Å": "O79 -1.07 6.64 12.87; O83 0.35 9.88 13.62; O85 -2.38 10.89 13.96; O88 -3.15 7.34 14.15; O94 0.00 5.03 14.77; O96 0.66 12.48 14.74; Hf100 -1.11 6.78 14.92; O103 0.91 7.43 15.03; Hf107 -0.59 10.95 15.14; O109 -1.47 8.90 15.42; O112 -2.37 5.18 15.53; O114 -1.68 12.81 15.53; O116 1.18 10.15 16.05; O121 -3.58 8.93 16.79; Ru127 -1.41 8.84 17.56; O128 -1.38 10.59 17.10; O129 -1.56 7.15 17.04; O130 0.21 8.74 18.01; O131 -2.27 8.91 19.00"}, "reactions": [{"sort": "addition of the face's O–H to its oxo ligand", "equation": "O–H* + RuO₄ → O–RuO₃(OH)*", "reacting_bonds": {"where_the_path's_search_began": "at an OH bonded to one Hf, with that group's own hydrogen, from a start that also touches an O atom bonded to three Hf", "bonds_to_form": ["H124–O128", "Ru127–O121"], "bonds_to_break": ["O121–H124"], "pairs_that_the_search_drew_together": ["Ru127–O109"]}, "outcome": "One saddle was found on the path. Another proposed path has a saddle 0.14 eV lower in r²SCAN+rVV10, but was passed over, as its product was poorer or its other stages higher or not found.", "reference": "Its energies count from another form of the surface, 0.03 eV below the prepared one in r²SCAN+rVV10, unlike the binding's. A barrier from the bound molecule, and the rates, take each state from its own form of the surface, and the plain difference of the two states' energies is 0.03 eV smaller.", "values": [{"quantity": "barrier, from the bound molecule to the highest saddle", "eV": {"r²SCAN+rVV10": 1.22, "HSE06-D3(BJ)": 1.21, "optB88-vdW": 1.17, "rev-vdW-DF2": 1.12, "ωB97M-V": 1.33}, "agreement": "The slab's 5 methods with dispersion span 0.21 eV, or 17% of r²SCAN+rVV10's value."}, {"quantity": "energy of the highest saddle, from the reactants apart", "eV": {"r²SCAN+rVV10": -0.3, "HSE06-D3(BJ)": 0.02, "optB88-vdW": -0.06, "rev-vdW-DF2": 0.05, "ωB97M-V": 0.2}, "agreement": "The slab's 5 methods with dispersion disagree on the sign, and span 0.50 eV, or 167% of r²SCAN+rVV10's value."}, {"quantity": "reaction energy with all the products on the surface, from the reactants apart", "eV": {"r²SCAN+rVV10": -1.07, "HSE06-D3(BJ)": -0.76, "optB88-vdW": -0.81, "rev-vdW-DF2": -0.67, "ωB97M-V": -0.64}, "agreement": "The slab's 5 methods with dispersion agree on the sign, and span 0.43 eV, or 40% of r²SCAN+rVV10's value."}], "notes": ["In ωB97M-V the atoms' moments differ much from r²SCAN+rVV10's in the saddle and the path's end."], "states": [{"state": "the path's start", "is": "a minimum", "energy_eV": -1.43, "lengths_Å": {"H124–O128": 2.96, "Ru127–O121": 2.27, "O121–H124": 0.96, "Ru127–O109": 2.15}, "bonded_neighbours_Å": {"O109": "Ru127 2.15, Hf100 2.21, Hf107 2.23, Hf97 2.30", "O121": "H124 0.96, Hf97 2.04, Ru127 2.27", "H124": "O121 0.96", "Ru127": "O129 1.68, O131 1.68, O128 1.78, O130 1.81, O109 2.15, O121 2.27", "O128": "Ru127 1.78, Hf100 2.19"}, "bader_charges_e": {"O109": -1.22, "O121": -1.23, "H124": 0.6, "Ru127": 2.46, "O128": -0.83, "sum over the atoms from the gas": -0.31}, "gap_eV": {"r²SCAN+rVV10": 1.51, "HSE06-D3(BJ)": 2.42}, "dipole_e_Å": -0.12, "other_bonds_since_the_reactants": "Hf100–O128 and Hf107–O130 formed, and Hf107–O121 parted"}, {"state": "the saddle", "is": "a saddle", "energy_eV": -0.3, "lengths_Å": {"H124–O128": 1.24, "Ru127–O121": 2.02, "O121–H124": 1.21, "Ru127–O109": 2.24}, "angles_deg": {"O121–H124–O128": 134, "H124–O121–Ru127": 77}, "imaginary_wavenumber_per_cm": 1385, "bonded_neighbours_Å": {"O109": "Hf100 2.19, Hf107 2.20, Hf97 2.24, Ru127 2.24", "O121": "H124 1.21, Ru127 2.02, Hf97 2.11", "H124": "O121 1.21, O128 1.24", "Ru127": "O131 1.68, O129 1.68, O130 1.77, O128 1.96, O121 2.02, O109 2.24", "O128": "H124 1.24, Ru127 1.96, Hf100 2.22"}, "bader_charges_e": {"O109": -1.29, "O121": -1.09, "H124": 0.61, "Ru127": 2.42, "O128": -0.99, "sum over the atoms from the gas": -0.45}, "gap_eV": {"r²SCAN+rVV10": 1.24, "HSE06-D3(BJ)": 2.12}, "dipole_e_Å": -0.13, "other_bonds_since_the_reactants": "Hf100–O128 and Hf107–O130 formed, and Hf107–O121 parted"}, {"state": "the path's end", "is": "a minimum", "energy_eV": -1.07, "lengths_Å": {"H124–O128": 0.97, "Ru127–O121": 1.85, "O121–H124": 2.25, "Ru127–O109": 2.29}, "bonded_neighbours_Å": {"O109": "Hf100 2.17, Hf107 2.20, Hf97 2.20, Ru127 2.29", "O121": "Ru127 1.85, Hf97 2.10", "H124": "O128 0.97", "Ru127": "O131 1.68, O129 1.70, O130 1.77, O121 1.85, O128 2.03, O109 2.29", "O128": "H124 0.97, Ru127 2.03, Hf100 2.31"}, "bader_charges_e": {"O109": -1.32, "O121": -0.95, "H124": 0.6, "Ru127": 2.46, "O128": -1.07, "sum over the atoms from the gas": -0.53}, "gap_eV": {"r²SCAN+rVV10": 1.45, "HSE06-D3(BJ)": 2.29}, "dipole_e_Å": -0.14, "other_bonds_since_the_reactants": "Hf100–O128 and Hf107–O130 formed, and Hf107–O121 parted"}], "vibrations_at_its_top": {"method": "r²SCAN+rVV10, harmonic, with imaginary wavenumbers written as negative", "moving_atoms": "HO6Ru", "zero_point_energy_less_the_reactants_eV": -0.08, "wavenumbers_per_cm": [1788, 1244, 968, 943, 798, 716, 587, 558, 519, 492, 468, 422, 388, 381, 362, 338, 263, 202, 157, 148, 135, 107, 81, -1389]}, "positions_Å": {"the saddle": "Hf97 -3.60 9.33 14.76; Hf100 -1.13 6.81 14.95; Hf107 -0.60 10.95 15.10; O109 -1.47 8.94 15.32; O121 -3.52 8.83 16.81; H124 -3.13 7.68 16.80; Ru127 -1.65 8.97 17.55; O128 -2.02 7.15 16.96; O129 -0.05 8.43 17.61; O130 -1.47 10.67 17.08; O131 -2.21 9.02 19.13", "the path's end": "Hf97 -3.60 9.33 14.74; Hf100 -1.13 6.83 14.95; Hf107 -0.60 10.94 15.12; O109 -1.50 8.94 15.30; O121 -3.49 9.17 16.83; H124 -3.05 6.97 16.94; Ru127 -1.80 9.05 17.56; O128 -2.09 7.12 17.03; O129 -0.22 8.40 17.57; O130 -1.37 10.71 17.14; O131 -2.24 9.03 19.18"}}], "rates": {"about": "Rates are by transition-state theory, from each named method's energies on r²SCAN+rVV10's structures, with a value for each temperature. The spread is the range of the methods' logarithms. rev-vdW-DF2 and optB88-vdW are close kin, so their agreement shows little. Gases are ideal, with their translation, rigid rotation, symmetry number and spin. Calculated vibrations are r²SCAN+rVV10's harmonic ones, of the whole molecule and of the surface's light atoms that it engages. A small imaginary one counts as real, and any under 50 cm⁻¹ is raised to that. Every site is taken to cover 0.2 nm², to match the calculated one, to ignore its neighbours and to trap each molecule that strikes it while it's empty. Desorption follows from that by detailed balance. “At once” marks a constant over kT/h, about 10¹³ s⁻¹, where this theory fails and no spread is given. A reaction's rate is how fast an unreacted site is converted for good, if that were its only reaction. A product can fall back until its by-product leaves, or until a further step uses it up, which is assumed to take a second. Only the time that a site spends unreacted is counted, so a rate can exceed that step's. The rate includes the wait for a molecule, so it can't exceed the collisions, and methods that all reach that limit may still differ on the barrier. Tunnelling, other conformers and a weakly bound molecule's free gliding are left out, so the spread isn't the whole error. These are single steps on an ideal face, and not rates of growth.", "celsius": [150, 250, 350, 450], "gas_pressure_Pa": 10, "log10_collisions_with_a_site_per_second": [4.3, 4.3, 4.2, 4.2], "the_whole_molecule": {"vibrations": "calculated", "entropy_of_adsorption_J_per_mol_K_at_250_C_and_1_bar": -187, "desorption": {"log10_prefactor_per_second_at_250_C": 17.8, "arrhenius_activation_energy_eV_at_250_C": {"r²SCAN+rVV10": 1.41, "rev-vdW-DF2": 0.97, "optB88-vdW": 1.12, "HSE06-D3(BJ)": 1.08, "ωB97M-V": 1.02}, "log10_rate_constant_per_second": {"r²SCAN+rVV10": [0.9, 4.2, 6.3, 7.9], "rev-vdW-DF2": [6.2, 8.5, 10.0, 11.0], "optB88-vdW": [4.4, 7.0, 8.7, 9.9], "HSE06-D3(BJ)": [4.9, 7.4, 9.1, 10.2], "ωB97M-V": [5.6, 8.0, 9.5, 10.6], "spread": [5.3, 4.3, 3.7, 3.1]}}, "log10_share_of_sites_taken_if_it_did_not_react": {"r²SCAN+rVV10": [0.0, -0.3, -2.1, -3.7], "rev-vdW-DF2": [-2.0, -4.2, -5.7, -6.8], "optB88-vdW": [-0.3, -2.7, -4.5, -5.7], "HSE06-D3(BJ)": [-0.7, -3.2, -4.8, -6.0], "ωB97M-V": [-1.3, -3.7, -5.3, -6.4], "spread": [2.0, 3.9, 3.6, 3.1]}}, "reactions": [{"equation": "O–H* + RuO₄ → O–RuO₃(OH)*", "note": "By r²SCAN+rVV10 at 150 °C its product mostly falls back, so its rate rests on the assumed further step, and would be higher if that is quicker.", "vibrations": "calculated", "over_its_transition_state_from_the_bound_molecule": {"log10_prefactor_per_second_at_250_C": 13.1, "arrhenius_activation_energy_eV_at_250_C": {"r²SCAN+rVV10": 1.1, "rev-vdW-DF2": 1.01, "optB88-vdW": 1.05, "HSE06-D3(BJ)": 1.09, "ωB97M-V": 1.22}, "log10_rate_constant_per_second": {"r²SCAN+rVV10": [0.0, 2.5, 4.2, 5.4], "rev-vdW-DF2": [1.1, 3.4, 5.0, 6.1], "optB88-vdW": [0.6, 3.0, 4.6, 5.8], "HSE06-D3(BJ)": [0.1, 2.6, 4.3, 5.5], "ωB97M-V": [-1.4, 1.4, 3.3, 4.6], "spread": [2.5, 2.0, 1.7, 1.5]}}, "log10_reverse_rate_constant_per_second": {"r²SCAN+rVV10": [5.3, 6.7, 7.8, 8.5], "rev-vdW-DF2": [5.9, 7.3, 8.2, 8.9], "optB88-vdW": [5.4, 6.9, 7.8, 8.6], "HSE06-D3(BJ)": [5.1, 6.6, 7.6, 8.4], "ωB97M-V": [4.3, 6.0, 7.1, 8.0], "spread": [1.6, 1.3, 1.1, 0.9]}, "log10_rate_of_first_reaching_its_product_per_site_per_second": {"r²SCAN+rVV10": [0.0, 2.2, 2.1, 1.7], "rev-vdW-DF2": [-0.8, -0.8, -0.8, -0.7], "optB88-vdW": [0.2, 0.2, 0.1, 0.0], "HSE06-D3(BJ)": [-0.6, -0.6, -0.6, -0.5], "ωB97M-V": [-2.7, -2.3, -2.0, -1.8], "spread": [2.9, 4.5, 4.1, 3.5]}, "log10_rate_per_site_per_second": {"r²SCAN+rVV10": [-5.3, -4.5, -5.7, -6.8], "rev-vdW-DF2": [-6.7, -8.0, -8.9, -9.6], "optB88-vdW": [-5.2, -6.6, -7.7, -8.5], "HSE06-D3(BJ)": [-5.7, -7.2, -8.2, -8.9], "ωB97M-V": [-7.1, -8.3, -9.2, -9.8], "spread": [1.9, 3.8, 3.5, 3.0]}}]}, "run_times": ["placing of the adsorbate's starts, by geometry alone: 3 s on 4 vCPUs (Intel Xeon).", "relaxations with a learned potential, and not DFT, 2 runs (131 atoms): 1 to 21 s each on one shared H100.", "anneals by molecular dynamics, and relaxations with a learned potential, and not DFT, 3 runs (131 atoms): 36 to 51 s each on one shared H100.", "search for poses with the learned potential PET-MAD-S 1.6.0 and D3 (131 atoms): 888 s on 16 vCPUs (Intel Xeon).", "r²SCAN+rVV10 relaxation, with the learned potential PET-MAD choosing the steps, 11 runs (126 to 131 atoms): 59 to 366 s each on 16 vCPUs (AMD EPYC, Intel Xeon).", "r²SCAN+rVV10 single point, with a search for lower electronic states, 12 runs (126 to 131 atoms): 146 to 755 s each on 16 vCPUs (AMD EPYC, Intel Xeon).", "r²SCAN+rVV10 relaxation of a molecule in the DFT code, with the learned potential PET-MAD choosing the steps (5 atoms): 27 s on 8 vCPUs (AMD EPYC).", "r²SCAN+rVV10 single point of a molecule in the DFT code, with a search for lower electronic states (5 atoms): 35 s on 8 vCPUs (AMD EPYC).", "search for the step's paths with the learned potential PET-MAD and D3(BJ) (131 atoms): 7,975 s on 16 vCPUs (AMD EPYC).", "first guesses at the step's saddles with the learned potential PET-MAD and D3(BJ) (131 atoms): 621 s on 16 vCPUs (AMD EPYC).", "searches for saddles and their ends with a learned potential, and not DFT, 3 runs (131 atoms): 36 to 316 s each on one shared H100.", "turning groups about their bonds, with no energies: 5 s on 4 vCPUs (Intel Xeon).", "checks of the proposed structures with the learned potential PET-MAD and D3(BJ) (131 atoms): 420 s on 8 vCPUs (Intel Xeon).", "r²SCAN+rVV10 search for saddles and their ends in the DFT code, with the learned potential PET-MAD choosing the steps, 2 runs (131 atoms): 425 to 864 s each on 32 vCPUs (AMD EPYC, Intel Xeon).", "rev-vdW-DF2 single point of a molecule in the DFT code, with a search for lower electronic states (5 atoms): 14 s on 8 vCPUs (AMD EPYC).", "optB88-vdW single point of a molecule in the DFT code, with a search for lower electronic states (5 atoms): 13 s on 8 vCPUs (AMD EPYC).", "HSE06-D3(BJ) single point of a molecule in the DFT code, with a search for lower electronic states (5 atoms): 16 s on 8 vCPUs (AMD EPYC).", "ωB97M-V single point of a molecule in the DFT code, with a search for lower electronic states (5 atoms): 36 s on 8 vCPUs (AMD EPYC).", "rev-vdW-DF2 single point, with a search for lower electronic states, 3 runs (126 to 131 atoms): 63 to 530 s each on 16 vCPUs (AMD EPYC, Intel Xeon).", "optB88-vdW single point, with a search for lower electronic states, 3 runs (126 to 131 atoms): 87 to 338 s each on 16 vCPUs (AMD EPYC, Intel Xeon).", "HSE06-D3(BJ) single point, with a search for lower electronic states, 3 runs (126 to 131 atoms): 521 to 1,281 s each on 16 vCPUs (AMD EPYC, Intel Xeon).", "ωB97M-V single point, with a search for lower electronic states, 3 runs (126 to 131 atoms): 2,452 to 7,601 s each on 16 vCPUs (AMD EPYC, Intel Xeon).", "rev-vdW-DF2 single points on 3 structures in the DFT code, with a search for lower electronic states, 2 runs (131 atoms): 557 to 1,266 s each on 16 vCPUs (AMD EPYC, Intel Xeon).", "optB88-vdW single points on 3 structures in the DFT code, with a search for lower electronic states, 2 runs (131 atoms): 408 to 561 s each on 16 vCPUs (AMD EPYC).", "HSE06-D3(BJ) single points on 3 structures in the DFT code, with a search for lower electronic states, 2 runs (131 atoms): 3,725 to 11,270 s each on 16 vCPUs (AMD EPYC, Intel Xeon).", "ωB97M-V single points on 3 structures in the DFT code, with a search for lower electronic states (131 atoms): 26,655 s on 16 vCPUs (Intel Xeon).", "r²SCAN+rVV10 force constants by finite differences in the DFT code, 5 runs (126 to 131 atoms): 281 to 3,014 s each on 16 vCPUs (AMD EPYC, Intel Xeon).", "r²SCAN+rVV10 force constants by finite differences in the DFT code (5 atoms): 96 s on 8 vCPUs (AMD EPYC)."]}